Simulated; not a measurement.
{"formula": "CsBr", "space_group": "Fm-3m", "property": "orbital make-up of the electronic states", "method": {"name": "r²SCAN+rVV10, with Löwdin's projections of the states", "program": "our DFT code", "known_error": "In our tests on 61 crystals, our DFT code and VASP agreed within 0.05 eV on a centre and 1 point on a share nine times in ten, but another choice of orbitals often changes a share by 10 to 60% of itself, and typically moves a centre by 0.1 eV, or by 0.3 for an early metal's d and 0.7 for a metal's p."}, "notes": ["Our DFT code projects the states on free atoms' orbitals, made orthogonal by Löwdin's method, and our own script averages over energy, so counts and shares are approximate.", "A shell's centre is the mean energy of the middle 80% of its filled states, over all its element's atoms, and its marks are the means around their 10% and 90% points. Its count includes its share of the bonds, so a formally empty shell has one too.", "Energies are from the valence-band top, and states are counted down to −17 eV. A shell may have gaps between its marks, so its centre is a mean and needn't be a level. Weight in a distant band can pull a mark far out, and the centre too.", "The shares of the highest filled and the lowest empty state are means over any states that are degenerate with them. Those within 0.3 eV can differ, since a flatter band nearby can outweigh that state.", "The empty d shell of Cs isn't projected on, so the other atoms' shares take in part of that weight.", "These states are calculated without spin–orbit coupling, which would split Br 4p and Cs 5p.", "The remaining notes are on the crystal's structure and ground state.", "The gap of a halide in r²SCAN+rVV10 is typically 25 to 35% too narrow, by our tests."], "caution": "Some of these results are doubtful; see the notes after them.", "values": {"filled_shells": {"Cs 5p": {"electrons_per_atom": 6.0, "centre_eV": -6.22, "lower_mark_eV": -6.4, "upper_mark_eV": -6.1}, "Br 4p": {"electrons_per_atom": 5.8, "centre_eV": -0.26, "lower_mark_eV": -0.5, "upper_mark_eV": -0.1}}, "shares_within_0.3_eV_of_the_valence_band_top_percent": {"Br 4p": 96, "the rest": 4}, "shares_within_0.3_eV_of_the_conduction_band_bottom_percent": {"Br 4p": 2, "the rest": 98}, "shares_of_the_highest_filled_state_percent": {"Br 4p": 98, "the rest": 2}, "shares_of_the_lowest_empty_state_percent": {"the rest": 100}}, "structure": {"cell": {"a": 7.223}, "sites": [["Cs", "4a", 0, 0, 0], ["Br", "4b", 0.5, 0.5, 0.5]], "relaxed_in": "r²SCAN+rVV10", "starting_structure": "a calculated one from the Materials Project"}, "ground_state": {"method": "r²SCAN+rVV10", "program": "our DFT code", "energy_above_hull_meV_per_atom": 42, "magnetic_order": "none"}, "notes_on_the_results": {"notes": ["The highest energy at which Cs 5p holds most of the states is −6.09 eV, and the next band begins 5.35 eV above that.", "The rest of the states lies in shells that aren't named, such as most elements' outer s, or in no orbital, as between the atoms. At the conduction-band bottom it is so large that the named shells are a poor description. Most metals' empty p shells aren't projected on, so their neighbours' counts and shares take in part of that weight.", "The remaining notes are on the crystal's structure and ground state.", "The crystal lies 42 meV per atom above another structure of this formula, a measured one (COD 9008788) in space group Pm-3m."]}, "run_times": {"this_property": ["Our DFT code, r²SCAN+rVV10 single point with density of states (2 atoms, 6×6×6 k-mesh, 13×13×13 k-mesh for the density of states): 8 s on 4 vCPUs (AMD EPYC)."]}}